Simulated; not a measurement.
{"formula": "Ni8Zn2Sn", "space_group": "C2/m", "property": "plasma frequency and Fermi velocity", "method": {"name": "r²SCAN", "program": "The DFT code and BoltzTraP2 26.3.1", "known_error": "In our tests on 28 metals, its plasma frequencies missed the measured ones by 13% in the median and were mostly too high, most of all in the magnets Fe and FeSn, at 1.7 and 2.6 times the measured."}, "notes": ["BoltzTraP2 interpolated the bands from 9898 irreducible k-points. The sums over the Fermi surface are at 300 K, without spin–orbit coupling. The plasma frequency is Drude's, unscreened. All electrons are taken to have one mean free path λ, which isn't calculated. Correlations that make electrons heavier are left out.", "These are the figures of the magnetic order that is given, and can change much with that order."], "caution": "The crystal's structure or ground state is in some doubt; see the notes after the results.", "structure": {"cell": {"a": 12.899, "b": 3.64, "c": 5.656, "beta": 105.31}, "sites": [["Ni", "4i", 0.0919, 0, 0.4656], ["Ni", "4i", 0.1845, 0, 0.9109], ["Ni", "4i", 0.3585, 0, 0.8084], ["Ni", "4i", 0.4544, 0, 0.2849], ["Zn", "4i", 0.2746, 0, 0.3561], ["Sn", "2a", 0, 0, 0]], "relaxed_in": "r²SCAN", "starting_structure": "a calculated one from the Alexandria database"}, "values": {"plasma_frequency_eV": 4.28, "rms_fermi_velocity_1e5_m_per_s": 3.44, "resistivity_times_mean_free_path_1e-16_ohm_m2": 11.5, "lowest_plasma_frequency_eV": 4.12, "highest_plasma_frequency_eV": 4.42, "resistivity_times_mean_free_path_along_best_axis_1e-16_ohm_m2": 10.7, "resistivity_times_mean_free_path_along_worst_axis_1e-16_ohm_m2": 13.1, "spin_polarisation_of_current_percent": 66}, "ground_state": {"method": "r²SCAN", "program": "dft", "energy_above_hull_meV_per_atom": 46, "magnetic_order": "ferromagnetic", "kind_of_order_is_decided_in_this_method": false}, "notes_on_the_results": {"notes": ["The plasma frequency is 4.42 eV at 13° from [101], 4.30 along b and 4.12 at 23° from c, with a root mean square of 4.28.", "The resistivity times λ is 10.7 × 10⁻¹⁶ Ω m² at 14° from the normal to the bc plane, 10.9 along b and 13.1 at 14° from c, with a harmonic mean of 11.5.", "The mean plasma frequency is 3.90 eV for the majority spin and 1.76 eV for the minority spin, which add in squares. In these sums the two spins have 0.25 and 0.44 states per eV and atom, with root-mean-square velocities of 5.20 and 1.77 × 10⁵ m/s. With one relaxation time, the current's spin polarisation is 66%, in favour of the majority spin.", "The remaining notes are on the crystal's structure and ground state.", "The magnetic order is undecided, since the lowest states are too close to rank with confidence. DFT often gives a metal weak moments that the real one lacks, so this one's may not be real."]}, "run_times": {"this_property": ["r²SCAN single point with band energies, 40 runs (11 atoms, 864 k-points, spin-polarised): from 33 s (bands at 465 k-points) to 73 s (bands at 320 k-points) on 16 vCPUs (AMD EPYC), summing to 33 min.", "BoltzTraP2, band interpolation and Boltzmann transport, 3 runs (11 atoms, 17 bands): from 11 s (168 irreducible k-points) to 18 s (1,217 irreducible k-points) on 4 vCPUs (AMD EPYC), summing to 43 s.", "BoltzTraP2, band interpolation and Boltzmann transport, 2 runs (11 atoms, 17 bands): 55 s (3,724 irreducible k-points) and 4.9 min (9,898 irreducible k-points) on 32 vCPUs (AMD EPYC).", "Together these used 12 vCPU-hours."]}}